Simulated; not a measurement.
{"formula": "TlYIn2O6", "space_group": "R3", "property": "effective masses", "method": {"name": "r²SCAN without spin–orbit coupling or phonons, as the bare bands' conductivity masses, averaged over each edge's carriers at 300 K", "program": "The DFT code and BoltzTraP2 26.3.1", "known_error": "We have no test on bands as narrow as its holes', whose masses depend strongly on the functional, and whose real carriers often hop as small polarons, while in our tests the electrons' masses of 12 semiconductors were 8% off HSE06's."}, "notes": ["A carrier's mass is the harmonic mean over directions.", "The distance to the next band is the least at one k-point, among the states within 0.1 eV of the edge.", "Coordinates of k are in the reciprocal axes of the conventional cell.", "The remaining notes are on the crystal's structure and ground state.", "The gap of an oxide of Zn, Cd, In or tetravalent Sn in r²SCAN is often half the real one."], "structure": {"cell": {"a": 5.641, "c": 14.733}, "sites": [["Tl", "3a", 0, 0, 0], ["Y", "3a", 0, 0, 0.5009], ["In", "3a", 0, 0, 0.2173], ["In", "3a", 0, 0, 0.7198], ["O", "9b", 0.0484, 0.688, 0.7833], ["O", "9b", 0.0508, 0.3636, 0.2825]], "relaxed_in": "r²SCAN", "starting_structure": "a calculated one from the Alexandria database"}, "values": {"electron_mass_mₑ": 0.27, "electron_masses_by_direction_mₑ": {"in the ab plane": 0.26, "along c": 0.3}, "electron_density_of_states_mass_mₑ": 0.26, "effective_density_of_conduction_states_at_300_K_per_cm3": 3.3e+18, "conduction_bottom_at": "Γ", "distance_to_the_next_conduction_band_eV": 3.49, "hole_mass_mₑ": 3.3, "hole_masses_by_direction_mₑ": {"in the ab plane": 3.5, "along c": 2.9}, "hole_density_of_states_mass_mₑ": 7.4, "effective_density_of_valence_states_at_300_K_per_cm3": 5e+20, "valence_top_at": "near k = (0, 0.03, 0.75)", "distance_to_the_next_valence_band_eV": 0.0}, "ground_state": {"method": "r²SCAN", "program": "dft", "energy_above_hull_meV_per_atom": 41, "magnetic_order": "none"}, "run_times": {"this_property": ["r²SCAN single point with band energies, 2 runs (10 atoms, 4×4×4 k-mesh): 4 s (bands at 1 k-point) and 10 s (bands at 74 k-points) on 4 vCPUs (Intel Xeon).", "r²SCAN single point with band energies, 4 runs (10 atoms, 4×4×4 k-mesh): from 10 s (bands at 271 k-points) to 17 s (bands at 320 k-points) on 16 vCPUs (Intel Xeon), summing to 49 s.", "BoltzTraP2, band interpolation and Boltzmann transport (10 atoms, 6 bands, 602 irreducible k-points): 13 s on 4 vCPUs (Intel Xeon).", "Together these used 15 vCPU-minutes."]}}